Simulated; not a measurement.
{"formula": "LaZrAs", "space_group": "P4/nmm", "property": "relaxed structure and formation energy", "method": {"name": "r²SCAN+rVV10", "program": "dft", "known_error": "On compounds with a large volume per atom in our tests, it missed measured formation enthalpies by 0.06 eV per atom and volumes by 1.7% on average. Its competing phases and elements may have used any of our builds. Put on one zero, their energies agreed within 0.13 meV per atom in nine of ten, but about one magnetic run in fifty ended in another state."}, "notes": ["A learned potential took the relaxation's first steps, and DFT finished it. No distortion of lower symmetry was looked for, except any that an order of spins or orbitals brings, so the crystal may be unstable against one.", "The hull is built from a list of measured and predicted phases of these elements, in the same method. Most of those were relaxed by a learned potential and then loosely by DFT, which in a few left the potential's cell as it was.", "In our tests the cohesive energies of 22 transition metals missed by 0.4 eV per atom on average, and a compound carries its elements' errors in proportion.", "The states at the Fermi level are averaged over about 0.1 eV.", "Our list of phases has no other structure of this formula, so none was compared.", "r²SCAN+rVV10 can give a metal moments that are too large, or that the real one lacks, and can choose the wrong order."], "caution": "Some of these results are doubtful; see the notes after them.", "structure": {"origin_choice": 2, "cell": {"a": 4.202, "c": 8.442}, "sites": [["La", "2c", 0.25, 0.25, 0.3562], ["Zr", "2a", 0.75, 0.25, 0], ["As", "2c", 0.25, 0.25, 0.7661]], "relaxed_in": "r²SCAN+rVV10", "before_relaxation": {"source": "a calculated one from the Alexandria database", "space_group": "P4/nmm", "origin_choice": 2, "cell": {"a": 4.243, "c": 8.34}, "sites": [["La", "2c", 0.25, 0.25, 0.3548], ["Zr", "2a", 0.75, 0.25, 0], ["As", "2c", 0.25, 0.25, 0.7619]]}}, "values": {"formation_energy_eV_per_atom": -1.153, "energy_above_hull_meV_per_atom": 70, "cohesive_energy_eV_per_atom": 5.58, "band_gap_eV": 0.0, "states_at_fermi_level_per_eV_per_atom": 0.44, "unenhanced_sommerfeld_coefficient_mJ_per_K2_per_mol_of_atoms": 1.03, "density_g_per_cm3": 6.8, "volume_Å3_per_atom": 24.84, "magnetic_order": "antiferromagnetic", "kind_of_order_is_decided_in_this_method": false, "net_moment_μB_per_formula_unit": 0.0, "dimensions_of_bonding": 3, "is_polar": false, "nearest_neighbours_Å": {"Zr–As": 2.88, "La–As": 3.15}, "neighbours": {"La": "5 As (4 at 3.15 and 1 at 3.46 Å), 4 Zr at 3.67 Å and 4 La at 3.84 Å", "Zr": "4 As at 2.88 Å, 4 Zr at 2.97 Å and 4 La at 3.67 Å [ZrAs₄ tetrahedron, angles 94 to 118°]", "As": "4 Zr at 2.88 Å and 5 La (4 at 3.15 and 1 at 3.46 Å)"}, "lowest_mixture_of_other_formulas": [{"formula": "LaAs", "space_group": "Fm-3m", "share_of_atoms": 0.667, "formation_energy_eV_per_atom": -1.834, "structure_is_from": "the Materials Project"}, {"formula": "Zr", "share_of_atoms": 0.333}], "energy_above_that_mixture_meV_per_atom": 70}, "notes_on_the_results": {"notes": ["Through its 5 As, La shares edges with 8 La and 4 Zr, and corners with 4 La (La–As–La 142°) and 12 Zr. Through its 4 As, Zr shares edges with 4 La and 4 Zr, and corners with 12 La and 4 Zr (Zr–As–Zr 94°).", "The formation energy is relative to double hcp La, ω-Zr (lower in r²SCAN+rVV10 than its usual form) and grey As.", "The magnetic order is undecided, since the lowest states are too close to rank with confidence."]}, "run_times": {"relaxation_and_ground_state": ["The learned potential PET-MAD, first guess at the structure, which DFT may not use (6 atoms): 15 s on 4 vCPUs (AMD EPYC).", "r²SCAN+rVV10 single point, 6 runs (6 atoms): from 7 s (216 k-points, light settings) to 23 s (576 k-points, spin-polarised) on 4 vCPUs (AMD EPYC), summing to 84 s.", "r²SCAN+rVV10 single point, 5 runs (12 atoms, spin-polarised): from 8 s (144 k-points, light settings) to 19 s (288 k-points) on 16 vCPUs (AMD EPYC), summing to 69 s.", "r²SCAN+rVV10 relaxation (6 atoms, 294 k-points, spin-polarised, 5 steps): 13 s on 16 vCPUs (AMD EPYC).", "r²SCAN+rVV10 single point with band energies (12 atoms, 288 k-points, bands at 100 k-points, spin-polarised): 34 s on 16 vCPUs (AMD EPYC).", "Together these used 38 vCPU-minutes."]}}